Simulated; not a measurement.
{"formula": "CaPd6Sn6", "space_group": "Immm", "property": "electric field gradients and quadrupole couplings", "method": {"name": "r²SCAN", "program": "our DFT code", "known_error": "In our tests on 74 crystals, 83 quadrupole couplings of various elements lay typically 10% from the measured ones, and within 25% four times in five, though small ones can be far off."}, "notes": ["The gradients are for atoms at rest. Vzz is the tensor's principal value of largest size. A coupling is the size of eQVzz/h, for the isotope's tabulated quadrupole moment Q (Stone, IAEA, INDC(NDS)-0833, 2021). A site's number counts its element's sites in the structure's order.", "Spin–orbit coupling is left out, which can move the gradients at and beside Sn. In our tests it moved some heavy elements' by next to nothing, and Bi's in Bi₂Se₃ by over half."], "caution": "Some of these results are doubtful; see the notes after them.", "values": {"sites": {"Ca": {"Vzz_1e21_V_per_m2": -1.48, "asymmetry": 0.16, "Vzz_axis": "along b (towards a neighbouring Sn)", "isotope": "43Ca", "quadrupole_coupling_size_MHz": 1.46, "highest_NQR_line_MHz": 0.311}, "Pd1": {"Vzz_1e21_V_per_m2": -4.01, "asymmetry": 0.81, "isotope": "105Pd", "quadrupole_coupling_size_MHz": 64.0, "highest_NQR_line_MHz": 17.4}, "Pd2": {"Vzz_1e21_V_per_m2": -3.89, "asymmetry": 0.86, "isotope": "105Pd", "quadrupole_coupling_size_MHz": 62.1, "highest_NQR_line_MHz": 16.8}, "Sn1": {"Vzz_1e21_V_per_m2": -18.3, "asymmetry": 0.08}, "Sn2": {"Vzz_1e21_V_per_m2": -17.3, "asymmetry": 0.53}, "Sn3": {"Vzz_1e21_V_per_m2": -15.0, "asymmetry": 0.69}}}, "structure": {"cell": {"a": 5.739, "b": 8.879, "c": 9.903}, "sites": [["Ca", "2a", 0, 0, 0], ["Pd", "4h", 0, 0.2477, 0.5], ["Pd", "8k", 0.25, 0.25, 0.25], ["Sn", "4g", 0, 0.3403, 0], ["Sn", "4i", 0, 0, 0.3347], ["Sn", "4j", 0.5, 0, 0.1678]], "relaxed_in": "r²SCAN", "starting_structure": "a calculated one from the Alexandria database"}, "ground_state": {"method": "r²SCAN", "program": "our DFT code", "energy_above_hull_meV_per_atom": 41, "magnetic_order": "none"}, "notes_on_the_results": {"notes": ["The gradient at Pd1 and Pd2 is what is left of large parts that cancel. In our repeats of gradients over 0.3 × 10²¹ V/m² that passed our other checks, our DFT code's and VASP's sizes differed by over a quarter at 3 of 36 sites of Pd and 12 of 55 of Pt.", "At Pd1, Pd2, Sn1, Sn2 and Sn3, a coarser mesh of k-points may change the gradient by up to a quarter, or by 0.04 × 10²¹ V/m² where it is small.", "Where the asymmetry is near 1, Vzz's sign and axis say little."]}, "run_times": {"this_property": ["Our DFT code, r²SCAN single point with electric field gradients, 2 runs (13 atoms): 13 s (360 k-points) and 26 s (768 k-points) on 16 vCPUs (AMD EPYC)."]}}